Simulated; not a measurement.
{"material": "amorphous Ge₂₈Sn₁₄Se₅₈", "family": "selector and phase-change alloys", "design": {"base": "Se", "second": "Sn", "second_percent": 14, "third": "Ge", "third_percent": 28, "fourth": null, "fourth_percent": 0}, "nominal_atomic_percent": {"Ge": 28.0, "Se": 58.0, "Sn": 14.0}, "method": "One cell of this glass, which learned potentials quenched from the melt and DFT then relaxed. One cell's values scatter about the glass's. The melts were cooled under a load, which was chosen to bring six trial glasses near their measured densities. So fast a quench leaves more disorder than a real glass has, and the composition may really crystallise or unmix. VASP then calculated the cells in r²SCAN+rVV10 at one k-point, without spin. A cell counts as relaxed if no force is over 0.15 eV/Å. A learned potential proposes how the ions follow a strain or a field, and directions in which it slides are pinned. That can leave one cell's modulus a fifth too high. The moduli are Voigt's averages, an upper bound. Neighbours are counted within 0.4 Å of the sum of their covalent radii but not across four-membered rings, and their means are over the atoms. The mean bond length averages each kind of bond's median. The formation energy is from the elements' crystals and molecules, whose runs had their own cutoff and k-meshes, with no correction. The electrons' responses are plain r²SCAN's. The spectrum is of independent electrons on a finer mesh, with the empty bands raised by HSE06's shift. Tauc's line is fitted where α is 100,000 to 400,000 per cm. The index is at 1550 nm, from that spectrum alone. The index leaves out the defects' absorption, below the Tauc gap or under 0.25 eV in r²SCAN. A nearly gapless cell's index can be a fifth from the others'.", "check_against_measurements": {"summary": "Against measurements on chalcogenide films and glasses, this method's mean error, and its root-mean-square error in a change, were: density 3% low and 4% (32 cases, and 1 with no value); Young's modulus 14% low and 20% (32 cases); index 7% high and 11% (18 cases); dielectric constant κ 4% high and 24% (8 cases, and 2 with no value); Tauc gap 22% low and 29% (27 cases). Over amorphous materials of all sorts, they were 1% high and 2% for 50 bond lengths, and 1% high and 13% for 53 coordination numbers. Between like materials the Tauc gap did no better than predicting no change. There were too few cases to judge dielectric constant κ. No formation energy or thermal conductivity was compared.", "properties": {"density": {"bar": "met", "least_change_taken_as_resolved": "10%"}, "Young's modulus": {"bar": "missed, with an error in a change of 20%, against a bar of 13% and 44% for predicting no change", "least_change_taken_as_resolved": "22%"}, "refractive index": {"bar": "missed, with an error in a change of 11%, against a bar of 3.5% and 22% for predicting no change", "least_change_taken_as_resolved": "13%"}, "mean bond length": {"bar": "missed, with an error in a change of 2.7% among films, against a bar of 2% and 22% for predicting no change", "least_change_taken_as_resolved": "4%"}, "mean coordination number": {"bar": "missed, with an error in a change of 13% (15% among films), against a bar of 10% and 69% for predicting no change", "least_change_taken_as_resolved": "17%"}}, "failed": {"Tauc gap, between like materials": "an error in a change of 29%, against a bar of 9% and 24% for predicting no change"}}, "atoms_in_the_cell": {"Ge": 28, "Se": 58, "Sn": 14}, "density_g_per_cm3": 4.809, "youngs_modulus_gpa": 19.393, "mean_coordination": 2.86, "mean_bond_length_angstrom": 2.533, "formation_energy_ev_per_atom": -0.241, "bulk_modulus_gpa": 17.706, "shear_modulus_gpa": 7.36, "failures": [], "structure_from_the_learned_potential": {"cubic_cell_side_angstrom": 14.054, "positions_angstrom": {"Ge": [[12.982, 0.374, 12.086], [8.061, 14.052, 6.29], [6.004, 5.97, 7.993], [0.161, 6.437, 9.508], [10.01, 0.857, 8.666], [6.012, 4.897, 1.802], [10.087, 9.863, 4.039], [2.512, 2.73, 11.729], [0.607, 8.842, 13.953], [5.346, 12.71, 4.341], [13.232, 4.942, 4.938], [13.593, 1.598, 2.938], [12.944, 11.084, 11.27], [0.505, 2.073, 0.642], [12.86, 7.497, 2.859], [5.314, 9.652, 7.94], [6.604, 7.855, 4.75], [13.201, 3.95, 11.8], [5.21, 0.091, 12.552], [12.935, 9.088, 5.845], [7.426, 8.472, 10.453], [11.474, 4.924, 8.291], [11.406, 2.002, 5.721], [4.403, 4.712, 5.01], [3.515, 9.068, 0.934], [9.207, 9.075, 7.26], [2.353, 11.604, 7.389], [2.072, 13.534, 4.89]], "Se": [[8.679, 13.612, 0.305], [0.585, 13.935, 13.891], [8.729, 6.536, 10.101], [5.021, 9.381, 2.599], [4.403, 9.582, 12.855], [0.399, 2.237, 10.688], [0.204, 13.378, 3.439], [11.273, 10.811, 9.655], [8.212, 9.295, 12.495], [1.698, 13.959, 7.229], [9.694, 12.834, 7.479], [11.857, 11.17, 4.9], [11.284, 1.971, 2.484], [12.065, 1.863, 8.203], [13.996, 4.498, 8.141], [13.217, 5.234, 2.482], [6.785, 2.647, 1.732], [9.673, 10.393, 1.805], [3.894, 0.83, 4.159], [6.291, 12.408, 11.474], [4.292, 13.294, 0.478], [2.108, 7.164, 0.591], [8.185, 10.342, 5.327], [1.624, 10.723, 1.037], [10.787, 7.562, 4.117], [2.127, 7.415, 8.812], [10.909, 4.453, 5.525], [8.034, 0.12, 3.923], [8.354, 2.083, 7.449], [0.22, 12.861, 10.416], [4.534, 6.886, 6.033], [9.763, 0.818, 10.979], [6.259, 3.416, 5.689], [0.482, 8.748, 3.917], [7.647, 10.288, 8.881], [12.437, 8.435, 0.638], [12.55, 3.081, 13.869], [5.215, 7.803, 9.752], [3.487, 0.648, 10.896], [2.673, 3.803, 6.256], [0.39, 10.303, 7.677], [5.946, 13.065, 6.769], [11.779, 11.928, 13.135], [0.382, 5.931, 11.852], [3.071, 11.324, 5.05], [6.235, 2.211, 12.542], [13.909, 2.498, 5.122], [9.742, 5.97, 0.047], [0.517, 9.335, 11.61], [11.059, 4.359, 10.957], [5.817, 6.102, 13.83], [3.818, 4.903, 2.734], [7.977, 6.919, 6.728], [12.172, 7.439, 8.904], [7.589, 5.905, 3.274], [3.679, 4.402, 10.599], [2.505, 3.218, 0.002], [3.896, 11.332, 9.132]], "Sn": [[8.412, 3.14, 3.891], [6.329, 11.19, 14.052], [8.802, 2.119, 13.685], [11.013, 7.094, 11.646], [4.414, 1.578, 6.835], [5.423, 2.532, 9.887], [7.893, 7.781, 0.87], [9.339, 12.24, 11.631], [2.684, 11.8, 12.71], [8.015, 4.977, 12.395], [12.364, 11.121, 1.801], [12.826, 12.525, 8.004], [10.32, 13.493, 2.448], [1.423, 6.314, 6.391]]}}, "structure_relaxed_by_dft": {"cubic_cell_side_angstrom": 14.191, "positions_angstrom": {"Ge": [[12.968, 0.283, 12.235], [8.233, 14.05, 6.394], [6.172, 5.904, 8.18], [0.245, 6.533, 9.51], [10.322, 0.768, 8.652], [6.173, 4.875, 1.968], [10.128, 10.188, 4.016], [2.504, 2.742, 11.822], [0.506, 9.185, 0.035], [5.493, 12.329, 4.656], [13.019, 5.424, 4.888], [13.367, 2.007, 2.848], [13.081, 11.25, 11.346], [0.317, 2.204, 0.612], [12.895, 7.866, 2.794], [5.395, 9.62, 8.109], [6.678, 7.809, 4.905], [13.377, 4.028, 11.79], [5.269, 0.141, 12.637], [12.986, 9.305, 5.896], [7.535, 8.512, 10.636], [11.517, 5.357, 8.315], [11.522, 2.203, 5.68], [4.475, 4.462, 5.176], [3.551, 9.205, 0.875], [9.352, 9.145, 7.45], [2.513, 11.385, 7.412], [2.042, 12.875, 4.55]], "Se": [[8.71, 13.799, 0.181], [0.394, 14.115, 0.028], [8.924, 6.639, 10.256], [5.226, 9.279, 2.396], [4.308, 9.811, 12.893], [0.419, 2.295, 10.73], [13.893, 14.128, 3.877], [11.44, 10.884, 9.735], [8.087, 9.343, 12.751], [1.748, 13.637, 7.022], [9.932, 12.857, 7.531], [11.961, 11.48, 4.837], [11.037, 2.165, 2.28], [12.367, 1.779, 8.075], [13.992, 4.617, 8.155], [13.129, 5.574, 2.417], [6.92, 2.603, 1.79], [9.364, 10.903, 1.966], [3.988, 0.243, 4.202], [6.355, 12.596, 11.55], [4.306, 13.526, 0.427], [1.959, 7.417, 0.642], [8.336, 10.403, 5.547], [1.751, 10.967, 1.155], [10.783, 7.882, 3.967], [2.256, 7.318, 8.679], [10.786, 4.617, 5.598], [8.157, 0.009, 4.012], [8.584, 1.967, 7.521], [0.209, 13.049, 10.498], [4.694, 6.661, 6.176], [10.071, 0.747, 10.962], [6.252, 3.066, 5.753], [0.435, 8.882, 4.067], [7.739, 10.336, 9.077], [12.455, 8.966, 0.706], [12.574, 3.245, 13.835], [5.367, 7.737, 9.949], [3.494, 0.664, 10.996], [2.696, 3.634, 6.417], [0.404, 10.265, 7.746], [6.157, 13.058, 7.027], [11.893, 12.102, 13.185], [0.415, 6.034, 11.867], [3.619, 10.661, 5.438], [6.3, 2.262, 12.599], [13.88, 3.051, 4.938], [9.944, 6.048, 0.028], [0.581, 9.592, 11.866], [11.251, 4.45, 10.889], [6.017, 6.126, 14.127], [3.965, 4.844, 2.876], [8.068, 6.993, 6.895], [12.439, 7.69, 9.013], [7.738, 5.863, 3.453], [3.734, 4.397, 10.735], [2.381, 3.243, 14.156], [3.901, 11.245, 9.299]], "Sn": [[8.613, 2.957, 4.027], [6.331, 11.332, 14.081], [8.819, 2.214, 13.91], [11.228, 7.12, 11.826], [4.319, 1.196, 6.783], [5.427, 2.5, 9.896], [8.026, 7.815, 1.016], [9.572, 12.291, 11.552], [2.622, 12.056, 12.882], [8.175, 5.032, 12.577], [12.984, 12.196, 2.253], [13.218, 12.714, 7.946], [10.278, 13.551, 2.289], [1.417, 6.165, 6.339]]}}, "run_times": ["melt and quench on a learned NEP in LAMMPS, and an anneal on PET-MAD-S 1.6, 6 runs (100 atoms): 1,103 to 1,132 s each on 4 vCPUs (AMD EPYC).", "r²SCAN+rVV10 relaxation in VASP, 6 runs (100 atoms): 731 to 1,751 s each on 16 vCPUs (AMD EPYC, Intel Xeon).", "r²SCAN response to a field in VASP, 4 runs (100 atoms): 1,028 to 2,477 s each on 16 vCPUs (AMD EPYC, Intel Xeon).", "r²SCAN+rVV10 force constants in VASP, 4 runs (100 atoms): 454 to 508 s each on 16 vCPUs (AMD EPYC, Intel Xeon).", "r²SCAN+rVV10 elastic constants in VASP, 6 runs (100 atoms): 816 to 1,451 s each on 16 vCPUs (AMD EPYC, Intel Xeon).", "HSE06 levels in VASP, 4 runs (100 atoms): 205 to 284 s each on 16 vCPUs (AMD EPYC, Intel Xeon).", "r²SCAN optical spectrum in VASP, 4 runs (100 atoms): 375 to 715 s each on 16 vCPUs (AMD EPYC, Intel Xeon)."]}